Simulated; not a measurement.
{"formula": "MnRh5Se8", "space_group": "F-43m", "property": "refractive index and optical absorption", "method": {"name": "r²SCAN by independent particles, moved to HSE06's gap, without excitons, local fields, phonons or spin–orbit coupling", "program": "dft", "known_error": "We have no test on magnets, and in our tests on 54 other crystals with direct gaps over 1.2 eV, it missed the refractive index measured below the gap by 3% on average."}, "notes": ["The onsets share the error of HSE06's gap. In our tests on 44 magnetic insulators of 3d metals, HSE06 missed the measured gap, mostly an edge of absorption, by 0.7 eV on average, and was usually too wide.", "The remaining notes are on the crystal's structure and ground state.", "r²SCAN can choose the wrong magnetic order, or give one to a crystal that really has none."], "caution": "Some of these results are doubtful; see the notes after them.", "values": {"refractive_index_at_long_wavelengths": 5.17, "electronic_permittivity": 26.7, "refractive_index_at_589_nm": 3.74, "abbe_number": null, "onset_of_direct_absorption_at_1_per_μm_eV": 0.86, "onset_above_band_gap_eV": 0.23, "onset_of_direct_absorption_at_10_per_μm_eV": 0.96, "direct_absorption_at_589_nm_per_μm": 37, "efficiency_of_an_ideal_solar_cell_0.5_μm_thick_by_direct_absorption_percent": 16.7}, "structure": {"cell": {"a": 10.426}, "sites": [["Mn", "4a", 0, 0, 0], ["Rh", "4c", 0.25, 0.25, 0.25], ["Rh", "16e", 0.6245, 0.6245, 0.6245], ["Se", "16e", 0.386, 0.386, 0.386], ["Se", "16e", 0.8633, 0.8633, 0.8633]], "relaxed_in": "r²SCAN", "starting_structure": "a calculated one from the Alexandria database"}, "ground_state": {"method": "r²SCAN", "program": "dft", "energy_above_hull_meV_per_atom": 42, "magnetic_order": "ferrimagnetic"}, "notes_on_the_results": {"notes": ["Every transition is moved up by 0.59 eV, which makes the least direct gap 0.86 eV, as in HSE06. The band gap in HSE06 is 0.62 eV, and without phonons nothing is absorbed between the two.", "The transition across r²SCAN's least direct gap, at W, is weak: its Kane energy 2|p|²/m is 0.15 eV, as a mean over polarisations. The first transition at that point whose mean Kane energy is 1 eV or more lies 1.06 eV higher.", "Up to 8 eV, the mean ε₂, smoothed by 0.1 eV, has peaks of 48 at 1.1 eV and 18 at 2.4 eV.", "Light of 589 nm lies above the direct gap, so the index there is the real part of a complex one, which we haven't tested and which can change fast with the wavelength. The index doesn't rise from 656 nm to 486, where it is 3.37 and 3.32, so it has no Abbe number.", "Sunlight (AM1.5G) offers 61.5 mA/cm² above the band gap of 0.62 eV, of which a film 500 nm thick on a mirror, with no reflection at its front, absorbs 52.2 by direct transitions. With only the radiative loss of a perfect absorber with that gap, a film's efficiency would be 16.7%. That is as uncertain as the absorption near the edge.", "The shift exceeds the gap that it corrects, so the strength of the absorption near the edge is uncertain. Where that absorption is strong, the index is uncertain too, even at long wavelengths. In a magnet one shift for all transitions is crude, and those within an ion's own shell, which colour many such crystals, are missing.", "HSE06 can hold up moments and open a false gap in a compound of a 4d or 5d metal that is really a metal, as many ruthenates and molybdates are.", "The remaining notes are on the crystal's structure and ground state.", "Calculated moments can open a gap as narrow as this crystal's in one that is really a metal, as r²SCAN's do in TaSe₂, though a real gap may also be wider.", "The ground state leaves out spin–orbit coupling, which is strong on Rh, and can change or remove the moments, and with them the order and any gap."]}, "run_times": {"this_property": ["HSE06 single point with band energies, 3 runs (14 atoms, 3×3×3 k-mesh, spin-polarised): from 46 s (bands at 3 k-points) to 71 s (bands at 5 k-points) on 16 vCPUs (AMD EPYC), summing to 2.9 min.", "PBEsol+U single point, 4 runs (14 atoms, 2×2×2 k-mesh, spin-polarised): 9 to 16 s each on 4 vCPUs (AMD EPYC), summing to 51 s.", "PBEsol+U search for the lowest filling of the orbitals (14 atoms, 2×2×2 k-mesh, spin-polarised, light settings): 24 s on 4 vCPUs (AMD EPYC).", "r²SCAN single point with independent-particle optics (14 atoms, 5×5×5 k-mesh, 200 bands, k·p interpolation between the k-points, spin-polarised): 2.9 min on 4 vCPUs (AMD EPYC).", "r²SCAN single point with independent-particle optics (14 atoms, 5×5×5 k-mesh, 1 k-point for the optics, 48 empty bands, spin-polarised): 2.0 min on 4 vCPUs (AMD EPYC).", "Together these used 71 vCPU-minutes."]}}